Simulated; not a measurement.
{"formula": "LiCaI3", "space_group": "P2_1/m", "property": "electric field gradients and quadrupole couplings", "method": {"name": "r²SCAN+rVV10", "program": "dft", "known_error": "In our tests on 74 crystals, 83 quadrupole couplings of various elements lay typically 10% from the measured ones, and within 25% four times in five, though small ones can be far off."}, "notes": ["The gradients are for atoms at rest. Vzz is the tensor's principal value of largest size. A coupling is the size of eQVzz/h, for the isotope's tabulated quadrupole moment Q (Stone, IAEA, INDC(NDS)-0833, 2021). A site's number counts its element's sites in the structure's order.", "Spin–orbit coupling is left out, which can move the gradients at and beside I. In our tests it moved some heavy elements' by next to nothing, and Bi's in Bi₂Se₃ by over half.", "The remaining notes are on the crystal's structure and ground state.", "The gap of a halide in r²SCAN+rVV10 is typically 25 to 35% too narrow, by our tests.", "With spin–orbit coupling a gap in r²SCAN+rVV10 is usually too narrow, so it needn't be nearer the real one than the gap without."], "caution": "Some of these results are doubtful; see the notes after them.", "structure": {"cell": {"a": 7.579, "b": 4.543, "c": 10.767, "beta": 93.02}, "sites": [["Li", "2e", 0.1313, 0.25, 0.415], ["Ca", "2e", 0.4016, 0.25, 0.8315], ["I", "2e", 0.0456, 0.25, 0.6665], ["I", "2e", 0.467, 0.25, 0.337], ["I", "2e", 0.7491, 0.25, 0.002]], "relaxed_in": "r²SCAN+rVV10", "starting_structure": "a calculated one from the Alexandria database"}, "values": {"sites": {"Li": {"Vzz_1e21_V_per_m2": -0.036, "asymmetry": 0.44, "isotope": "7Li", "quadrupole_coupling_size_MHz": 0.035, "highest_NQR_line_MHz": 0.018}, "Ca": {"Vzz_1e21_V_per_m2": 0.4, "asymmetry": 0.84, "isotope": "43Ca", "quadrupole_coupling_size_MHz": 0.397, "highest_NQR_line_MHz": 0.079}, "I1": {"Vzz_1e21_V_per_m2": 7.93, "asymmetry": 0.86, "Vzz_axis": "at 57° to its shortest bond (to Li)", "isotope": "127I", "quadrupole_coupling_size_MHz": 132, "highest_NQR_line_MHz": 35.7}, "I2": {"Vzz_1e21_V_per_m2": -12.0, "asymmetry": 0.47, "Vzz_axis": "at 69° to its shortest bond (to Li)", "isotope": "127I", "quadrupole_coupling_size_MHz": 200, "highest_NQR_line_MHz": 57.7}, "I3": {"Vzz_1e21_V_per_m2": -2.31, "asymmetry": 0.63, "Vzz_axis": "at 72° to its shortest bond (to Ca)", "isotope": "127I", "quadrupole_coupling_size_MHz": 38.5, "highest_NQR_line_MHz": 10.8}}}, "ground_state": {"method": "r²SCAN+rVV10", "program": "dft", "energy_above_hull_meV_per_atom": 17, "magnetic_order": "none"}, "notes_on_the_results": {"notes": ["By Löwdin's projections, I1's p orbital along the axis of Vzz holds 1.84 electrons, and the two across it 1.89 each on average; I2's p orbital along the axis of Vzz holds 1.90 electrons, and the two across it 1.82 each on average; I3's p orbital along the axis of Vzz holds 1.82 electrons, and the two across it 1.81 each on average. These counts move charge from anions to cations, so they compare only between sites with like neighbours, and to about 0.03 electron. In our tests an imbalance of under 0.2 electron followed the gradient poorly.", "Where the asymmetry is near 1, Vzz's sign and axis say little."]}, "run_times": {"this_property": ["r²SCAN+rVV10 single point with electric field gradients (10 atoms, 96 k-points): 33 s on 4 vCPUs (Intel Xeon).", "r²SCAN+rVV10 single point (10 atoms, 96 k-points): 60 s on 4 vCPUs (Intel Xeon).", "Together these used 6.2 vCPU-minutes."]}}